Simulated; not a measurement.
{"formula": "BaAu2SnSi", "space_group": "P4/nmm", "property": "band gap", "method": {"name": "HSE06, without phonons or spin–orbit coupling", "program": "dft", "known_error": "In our tests HSE06 closed several narrow gaps, of up to 0.3 eV, and an optical one of 0.75 eV. A zero can also be false where the real crystal has a lower symmetry."}, "values": {"band_gap_eV": 0.0, "band_gap_with_spin_orbit_eV": null}, "structure": {"origin_choice": 2, "cell": {"a": 4.624, "c": 11.034}, "sites": [["Ba", "2c", 0.25, 0.25, 0.2342], ["Au", "2a", 0.75, 0.25, 0], ["Au", "2c", 0.25, 0.25, 0.661], ["Sn", "2b", 0.75, 0.25, 0.5], ["Si", "2c", 0.25, 0.25, 0.8864]], "relaxed_in": "r²SCAN", "starting_structure": "a calculated one from the Open Quantum Materials Database"}, "ground_state": {"method": "r²SCAN", "program": "dft", "energy_above_hull_meV_per_atom": 21, "band_gap_eV": 0.0, "band_gap_with_spin_orbit_eV": 0.0, "magnetic_order": "none"}, "notes_on_the_results": {"notes": ["HSE06 with spin–orbit coupling wasn't run, since so plain a metal would have no gap with it either."]}, "run_times": {"this_property": ["HSE06 single point with band energies (10 atoms, 64 k-points, bands at 7 k-points): 31 s on 16 vCPUs (AMD EPYC)."]}}